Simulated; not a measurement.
{"formula": "Rb3Ca2Br7", "space_group": "I4/mmm", "property": "effective masses", "method": {"name": "r²SCAN+rVV10 without spin–orbit coupling or phonons, as the bare bands' conductivity masses, averaged over each edge's carriers at 300 K", "program": "The DFT code and BoltzTraP2 26.3.1", "known_error": "We have no test on bands as narrow as its holes', whose masses depend strongly on the functional, and whose real carriers often hop as small polarons, while in our tests the electrons' masses of 12 semiconductors were 8% off HSE06's."}, "notes": ["A carrier's mass is the harmonic mean over directions.", "The distance to the next band is the least at one k-point, among the states within 0.1 eV of the edge.", "Coordinates of k are in the reciprocal axes of the conventional cell.", "The remaining notes are on the crystal's structure and ground state.", "The gap of a halide in r²SCAN+rVV10 is typically 25 to 35% too narrow, by our tests."], "structure": {"cell": {"a": 5.605, "c": 28.167}, "sites": [["Rb", "2a", 0, 0, 0], ["Rb", "4e", 0, 0, 0.1803], ["Ca", "4e", 0, 0, 0.3985], ["Br", "2b", 0, 0, 0.5], ["Br", "4e", 0, 0, 0.2988], ["Br", "8g", 0, 0.5, 0.0964]], "relaxed_in": "r²SCAN+rVV10", "starting_structure": "a calculated one, made by putting other elements into a structure from the Materials Project or the Crystallography Open Database and relaxing it with the learned potential PET-OMat"}, "values": {"electron_mass_mₑ": 0.39, "electron_masses_by_direction_mₑ": {"in the ab plane": 0.39, "along c": 0.41}, "electron_density_of_states_mass_mₑ": 0.39, "effective_density_of_conduction_states_at_300_K_per_cm3": 6e+18, "conduction_bottom_at": "Γ", "distance_to_the_next_conduction_band_eV": 0.33, "hole_mass_mₑ": 3.5, "hole_masses_by_direction_mₑ": {"in the ab plane": 3.7, "along c": 3.2}, "hole_density_of_states_mass_mₑ": 4.6, "effective_density_of_valence_states_at_300_K_per_cm3": 2.5e+20, "valence_top_at": "zone-boundary point k = (0.5, 0.5, 0)", "distance_to_the_next_valence_band_eV": 0.0}, "ground_state": {"method": "r²SCAN+rVV10", "program": "dft", "energy_above_hull_meV_per_atom": 35, "magnetic_order": "none"}, "run_times": {"this_property": ["r²SCAN+rVV10 single point with band energies (12 atoms, 25 k-points, bands at 21 k-points): 18 s on 4 vCPUs (Intel Xeon).", "r²SCAN+rVV10 single point with band energies, 5 runs (12 atoms, 25 k-points): from 12 s (bands at 44 k-points) to 27 s (bands at 320 k-points) on 16 vCPUs (Intel Xeon), summing to 93 s.", "BoltzTraP2, band interpolation and Boltzmann transport (12 atoms, 9 bands, 307 irreducible k-points): 9 s on 4 vCPUs (Intel Xeon).", "Together these used 27 vCPU-minutes."]}}